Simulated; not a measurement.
{"formula": "C4H18N2O9P2Zn", "space_group": "P-1", "property": "Bader charges", "method": {"name": "r²SCAN+rVV10, with Bader's analysis of the density", "program": "our DFT code", "known_error": "In our tests on over 100 crystals, our DFT code's and VASP's mean charges of an element differed by 0.01 e in the median, and by about 0.3 e at most, in perchlorates, where our DFT code's match a calculation with all the electrons."}, "notes": ["Sites are numbered by element in the order of the structure's list, and are given only where an element's atoms differ by 0.05 e or more.", "A Bader charge is not an oxidation state: in a salt it's usually smaller, and in an alloy it also counts how the atoms share the space.", "Our own script averages the atoms' charges, and gives any maximum of the density on a bond between two like atoms of a non-metal or metalloid to those atoms.", "The remaining notes are on the crystal's structure and ground state.", "The gap in r²SCAN+rVV10 is typically 20 to 30% too narrow, by our tests."], "values": {"mean_charges_e": {"N": -1.14, "H": 0.3, "Zn": 1.41, "C": 0.27, "P": 3.87, "O": -1.49}, "charges_of_unlike_sites_e": {"H1": 0.51, "H2": 0.67, "H3": 0.09, "H4": 0.51, "H5": 0.08, "H6": 0.62, "H7": 0.08, "H8": 0.08, "H9": 0.08, "H10": 0.64, "H11": 0.53, "H12": 0.06, "H13": 0.66, "H14": 0.08, "H15": 0.08, "H16": 0.07, "H17": 0.11, "H18": 0.52, "C1": 0.29, "C2": 0.24, "C3": 0.25, "C4": 0.29, "O1": -1.49, "O2": -1.53, "O3": -1.54, "O4": -1.53, "O5": -1.27, "O6": -1.52, "O7": -1.49, "O8": -1.52, "O9": -1.54}, "mean_basin_volumes_Å3": {"N": 10.7, "H": 4.1, "Zn": 10.9, "C": 8.7, "P": 2.8, "O": 17.2}}, "structure": {"cell": {"a": 8.089, "b": 8.67, "c": 8.737, "alpha": 88.09, "beta": 90.31, "gamma": 90.31}, "sites": [["N", "2i", 0.0309, 0.3049, 0.0979], ["N", "2i", 0.4486, 0.8714, 0.672], ["H", "2i", 0.0343, 0.2811, 0.2148], ["H", "2i", 0.0577, 0.0472, 0.6309], ["H", "2i", 0.0553, 0.4828, 0.8335], ["H", "2i", 0.0759, 0.7417, 0.95], ["H", "2i", 0.1534, 0.5177, 0.1032], ["H", "2i", 0.1246, 0.8324, 0.1912], ["H", "2i", 0.165, 0.1068, 0.0454], ["H", "2i", 0.1696, 0.2562, 0.9006], ["H", "2i", 0.2873, 0.2774, 0.0713], ["H", "2i", 0.2874, 0.7649, 0.1258], ["H", "2i", 0.3222, 0.8622, 0.6449], ["H", "2i", 0.3321, 0.0504, 0.4329], ["H", "2i", 0.3879, 0.6008, 0.9658], ["H", "2i", 0.4004, 0.9119, 0.9021], ["H", "2i", 0.4018, 0.0811, 0.7806], ["H", "2i", 0.4085, 0.0082, 0.1673], ["H", "2i", 0.4624, 0.1667, 0.5458], ["H", "2i", 0.4922, 0.7606, 0.6979], ["Zn", "2i", 0.258, 0.4562, 0.4679], ["C", "2i", 0.0286, 0.4761, 0.08], ["C", "2i", 0.1736, 0.2311, 0.0235], ["C", "2i", 0.4618, 0.9709, 0.8061], ["C", "2i", 0.4604, 0.0725, 0.4659], ["P", "2i", 0.0652, 0.7659, 0.5046], ["P", "2i", 0.4602, 0.4654, 0.7715], ["O", "2i", 0.0102, 0.155, 0.6461], ["O", "2i", 0.0681, 0.3318, 0.4135], ["O", "2i", 0.124, 0.89, 0.6131], ["O", "2i", 0.2109, 0.6725, 0.4505], ["O", "2i", 0.1912, 0.8298, 0.0984], ["O", "2i", 0.3542, 0.3808, 0.6565], ["O", "2i", 0.3382, 0.5717, 0.8628], ["O", "2i", 0.4161, 0.4196, 0.305], ["O", "2i", 0.4555, 0.6478, 0.1174]], "relaxed_in": "r²SCAN+rVV10", "starting_structure": "a measured one from the Crystallography Open Database"}, "ground_state": {"method": "r²SCAN+rVV10", "program": "our DFT code", "energy_above_hull_meV_per_atom": 63, "magnetic_order": "none"}, "run_times": {"this_property": ["Our DFT code, r²SCAN+rVV10 single point with Bader charges (72 atoms, 72 k-points): 46 s on 16 vCPUs (AMD EPYC)."]}}